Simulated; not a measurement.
{"formula": "AlF3", "space_group": "R-3c", "property": "a dopant's or impurity's charge states, levels and formation energy", "of": {"defect": "As on Al's site"}, "series": ["Guests on Al's site in AlF3 (R-3c)", "As on Al's site in different crystals"], "results": {"r²SCAN": {"method": {"name": "r²SCAN supercell at one k-point, searched from several starting structures in PBEsol, corrected for its size, and set against HSE06's band edges, with the energies of the states that are stable or nearly so from a larger supercell of 152 atoms", "program": "VASP 6.6.1 for the supercells and the alignment of the band edges, and our DFT code for the host's permittivities, gap in HSE06 and competing phases, with our own scripts for the search, the relaxations and the size correction", "known_error": "As it's run here, against 16 measured levels of s and p elements on a site (12 in Si or Ge), this method was 0.09 eV off on average, or 7% of the gap (34% at worst), where guessing mid-gap is 31% off. That passed our mark. It gave no value for 2 more. The tests of the method as it's run here weren't blind: the calculation, and our rules for which values count, were refined after results on those cases had been seen, though nothing was fitted to them. Formation energies were checked only for 8 interstitial 3d metals in Si, and were 0.43 eV (16%) from measured ones on average, and mostly too low.", "formation_energies": "They are VASP's, all lowered by 0.06 eV, which is our DFT code's difference from it on single points at a charge of 0, each with its own elements. That is because VASP's PAW files here are lighter. At a charge of +2 the shifted energy still lies about 0.30 eV above our DFT code's."}, "values": {"host_band_gap_in_HSE06_eV": 10.52, "stable_charges": [2, 0, -1, -2, -3], "further_charges_may_be_stable": true, "transition_levels": [{"charges": "+2/0", "above_valence_band_eV": 3.67, "below_conduction_band_eV": 6.85}, {"charges": "0/-1", "above_valence_band_eV": 8.75, "below_conduction_band_eV": 1.76}, {"charges": "-1/-2", "above_valence_band_eV": 8.96, "below_conduction_band_eV": 1.56}, {"charges": "-2/-3", "above_valence_band_eV": 9.98, "below_conduction_band_eV": 0.54}], "formation_energy_with_fermi_level_at_valence_band_top_eV": {"+2": -5.32, "+1": -1.56, "0": 2.01, "-1": 10.77, "-2": 19.72, "-3": 29.7, "-4": 40.63}, "formation_energy_with_fermi_level_in_mid_gap_eV": 2.01, "growth_for_these_energies": {"favours_the_defect": "most", "chemical_potentials_from_elements_at_0_K_eV": {"As": 0.0, "Al": -6.41}, "in_equilibrium_with": ["solid AsF₃ from the Materials Project"]}, "unpaired_electrons": {"+2": 0, "0": 0, "-1": 1, "-2": 0, "-3": 1}}, "bader_charges": {"method": "Bader's partition of r²SCAN's density in our DFT code, on VASP's structures and spins, in units of e. They are usually much smaller than formal charges.", "by_the_cell's_charge": {"+2": {"guest": 3.35, "atom_that_it_replaces": 2.66, "nearest_neighbours": [{"element": "F", "count": 6, "mean_charge": -0.72, "in_the_perfect_crystal": -0.89}]}, "0": {"guest": 2.16, "atom_that_it_replaces": 2.66, "nearest_neighbours": [{"element": "F", "count": 6, "mean_charge": -0.8, "in_the_perfect_crystal": -0.89}]}, "−1": {"guest": 1.51, "atom_that_it_replaces": 2.66, "nearest_neighbours": [{"element": "F", "count": 6, "mean_charge": -0.84, "in_the_perfect_crystal": -0.89}]}, "−2": {"guest": 0.8, "atom_that_it_replaces": 2.66, "nearest_neighbours": [{"element": "F", "count": 4, "mean_charge": -0.82, "in_the_perfect_crystal": -0.89}]}, "−3": {"guest": 0.11, "atom_that_it_replaces": 2.66, "nearest_neighbours": [{"element": "F", "count": 1, "mean_charge": -0.76, "in_the_perfect_crystal": -0.89}]}}}, "second_code": {"method": "Our DFT code repeated the stable states in r²SCAN as single points on VASP's structures and spins, with its own PAW files and its own energies of the elements. It then searched each for a lower electronic state, with the spin free and the atoms held. The structures, the band edges, any change in a larger supercell and any hydrogen-like estimate are taken from the first calculation, so those aren't checked.", "levels_above_valence_band": {"(+2/0)": {"VASP_eV": 3.67, "dft_eV": 3.82, "difference_as_percent_of_the_gap": 1.4}, "(0/−1)": {"VASP_eV": 8.75, "dft_eV": 8.68, "difference_as_percent_of_the_gap": -0.7}, "(−1/−2)": {"VASP_eV": 8.96, "dft_eV": 8.91, "difference_as_percent_of_the_gap": -0.4}, "(−2/−3)": {"VASP_eV": 9.98, "dft_eV": 9.9, "difference_as_percent_of_the_gap": -0.7}}, "formation_energy_from_the_elements_in_mid_gap": {"VASP_eV": 8.47, "dft_eV": 8.42, "difference_as_percent": -0.7}, "search_by_charge": {"+2": "It found no state more than 0.05 eV lower.", "0": "It found no state more than 0.05 eV lower.", "−1": "It found no state more than 0.05 eV lower.", "−2": "It found no state more than 0.05 eV lower.", "−3": "It found no state more than 0.05 eV lower."}}, "g0w0": {"method": "Our DFT code ran G₀W₀ from r²SCAN, without spin–orbit coupling, on the host's own cell, with a k-mesh of 3×3×3, and on the defect's closed shells, with the supercell's 64 sites and one k-point. A closed shell's quasiparticle gives the level with the atoms held, and our own code corrects that for the cell's size, taking its charge as a point. VASP's energy of the relaxation that follows is added where an electron leaves, and subtracted where one arrives. A level that takes several electrons at once is the mean of its steps. These levels weren't converged in the cell's size or checked against measurements, and a d or f level can depend strongly on the functional from which G₀W₀ starts.", "host's_gap_eV": 13.68, "levels": {"(+2/0)": {"r²SCAN's_level_as_percent_of_HSE06's_gap": 35, "G₀W₀'s_level_above_its_valence_band_eV": 5.48, "as_percent_of_its_gap": 40, "steps": [{"from_charge": 2, "to_charge": 1, "change_in_a_larger_supercell_eV": -0.05}, {"from_charge": 0, "to_charge": 1, "change_in_a_larger_supercell_eV": -0.07}]}, "(0/−1)": {"r²SCAN's_level_as_percent_of_HSE06's_gap": 83, "G₀W₀'s_level_above_its_valence_band_eV": 10.84, "as_percent_of_its_gap": 79, "steps": [{"from_charge": 0, "to_charge": -1, "change_in_a_larger_supercell_eV": -0.26}]}, "(−1/−2)": {"r²SCAN's_level_as_percent_of_HSE06's_gap": 85, "G₀W₀'s_level_above_its_valence_band_eV": 10.79, "as_percent_of_its_gap": 79, "steps": [{"from_charge": -2, "to_charge": -1, "change_in_a_larger_supercell_eV": -0.04}]}, "(−2/−3)": {"r²SCAN's_level_as_percent_of_HSE06's_gap": 95, "G₀W₀'s_level_above_its_valence_band_eV": 11.97, "as_percent_of_its_gap": 88, "steps": [{"from_charge": -2, "to_charge": -3, "change_in_a_larger_supercell_eV": -0.35}]}}}}, "HSE06": {"method": {"name": "HSE06 supercell at one k-point, with the atoms relaxed from where r²SCAN left them after a search in PBEsol, and also from where the other hybrid did, and corrected for its size, with r²SCAN's changes of energy in a larger supercell of 152 atoms", "program": "Our DFT code, after the semilocal runs in VASP 6.6.1, with our own scripts for the search, the relaxations and the size correction", "known_error": "As it's run here, against 18 measured levels of s and p elements on a site (13 in Si or Ge), this method was 0.08 eV off on average, or 9% of the gap (36% at worst), and mostly too high, where guessing mid-gap is 32% off. That passed our mark. The tests of the method as it's run here weren't blind: the calculation, and our rules for which values count, were refined after results on those cases had been seen, though nothing was fitted to them."}, "values": {"host_band_gap_eV": 10.54, "stable_charges": [2, 0, -1, -2, -3], "transition_levels": [{"charges": "+2/0", "above_valence_band_eV": 3.84, "below_conduction_band_eV": 6.7}, {"charges": "0/-1", "above_valence_band_eV": 8.7, "below_conduction_band_eV": 1.84}, {"charges": "-1/-2", "above_valence_band_eV": 8.93, "below_conduction_band_eV": 1.61}, {"charges": "-2/-3", "above_valence_band_eV": 9.94, "below_conduction_band_eV": 0.61}]}}, "DD-RSH-CAM": {"method": {"name": "DD-RSH-CAM supercell at one k-point, with the atoms relaxed from where r²SCAN left them after a search in PBEsol, and also from where the other hybrid did, and corrected for its size, with r²SCAN's changes of energy in a larger supercell of 152 atoms", "program": "Our DFT code, after the semilocal runs in VASP 6.6.1, with our own scripts for the search, the relaxations and the size correction", "known_error": "As it's run here, against 16 measured levels of s and p elements on a site (13 in Si or Ge), this method was 0.10 eV off on average, or 10% of the gap (42% at worst), and mostly too high, where guessing mid-gap is 31% off. That passed our mark. It gave no value for 2 more. The tests of the method as it's run here weren't blind: the calculation, and our rules for which values count, were refined after results on those cases had been seen, though nothing was fitted to them."}, "values": {"host_band_gap_eV": 15.53, "stable_charges": [2, 0, -1, -2, -3, -4], "transition_levels": [{"charges": "+2/0", "above_valence_band_eV": 7.57, "below_conduction_band_eV": 7.96}, {"charges": "0/-1", "above_valence_band_eV": 11.92, "below_conduction_band_eV": 3.61}, {"charges": "-1/-2", "above_valence_band_eV": 12.19, "below_conduction_band_eV": 3.34}, {"charges": "-2/-3", "above_valence_band_eV": 13.42, "below_conduction_band_eV": 2.1}, {"charges": "-3/-4", "above_valence_band_eV": 14.42, "below_conduction_band_eV": 1.11}], "capture_of_a_carrier": {"charge_before": -1, "captures": "hole", "zero_phonon_line_eV": 11.92, "mean_phonon_energy_meV": 55, "huang_rhys_factor": 50.7, "classical_barrier_to_nonradiative_capture_eV": 7.5, "emission_peak_if_radiative_eV": 9.14, "emission_width_at_300_K_eV": 1.04}}}}, "formation_energy_from_the_elements_in_mid_gap": {"about": "The guest comes from its element at 0 K, and any atom that it replaces returns to its own, so no compound limits their chemical potentials. The Fermi level is in the middle of HSE06's gap, and each method has its own lowest charge there. The elements have r²SCAN's structures and magnetic orders in each method, but for weak moments and moves worth under 0.05 eV, and any change that r²SCAN found in a larger supercell is added in each. Unless it's noted otherwise, the r²SCAN and rev-vdW-DF2 values are VASP's, shifted by our DFT code's difference from it on single points in r²SCAN. The HSE06 value comes from the same code and supercells as its levels, with no dispersion forces. The rev-vdW-DF2 value comes from single points in VASP on r²SCAN's structures and spins, at each charge within 0.5 eV of the lowest in r²SCAN. HSE06's and rev-vdW-DF2's formation energies haven't been checked against measurements.", "r²SCAN": {"program": "VASP, shifted towards our DFT code", "charge": 0, "energy_eV": 8.42}, "HSE06": {"program": "our DFT code", "charge": 0, "energy_eV": 8.24, "by_charge_with_fermi_level_at_valence_band_top_eV": {"+2": 0.56, "0": 8.24, "−1": 16.95, "−2": 25.88, "−3": 35.81}}, "rev-vdW-DF2": {"program": "VASP, shifted towards our DFT code", "charge": 0, "energy_eV": 7.34}, "agreement": {"on_the_sign": "they agree", "spread_eV": 1.08, "spread_as_percent_of_the_mean_size": 14}}, "explaining_quantities": {"about": "These are for the first supercell, and the charges that came out stable, except those whose energy is only an estimate. Each functional relaxes from the last one's structure, and stops once it's predicted to gain under 8 meV more (16 in r²SCAN, after its first step), so distances may be a few hundredths of an Å off its own minimum, or still the last one's. One k-point can split bonds that should be equal, by as much as 6% for a soft centre in a narrow gap, and so a splitting of that size doesn't show a real distortion. A guest's move off its site may be false too. Orbitals are Kohn–Sham ones at the supercell's one k-point, which misses the band edges, and count from that functional's own valence-band top with no correction for the cell's charge, so they aren't transition levels. The nearest atoms needn't all be bonded.", "host_band_edges_on_r²SCAN's_structure_with_the_mean_potentials_aligned": {"r²SCAN": {"valence_band_top_eV": 0.0, "conduction_band_bottom_eV": 9.08}, "HSE06": {"valence_band_top_eV": -1.18, "conduction_band_bottom_eV": 9.34}}, "host_static_permittivity_in_r²SCAN_principal_values": [4.7, 4.7, 5.0], "r²SCAN": {"moments_and_shares": "within VASP's atomic spheres", "nearest_atoms_of_the_replaced_atom_Å": {"F": [1.8, 1.8, 1.8, 1.8, 1.8, 1.8]}, "by_charge": {"+2": {"nearest_atoms_Å": {"F": [1.73, 1.73, 1.73, 1.73, 1.73, 1.73]}, "guest_off_its_site_Å": 0.0, "largest_move_of_a_host_atom_Å": 0.18, "the_cell's_moment_μB": 0, "highest_filled_orbital": {"eV": 0.08, "percent_on_the_guest": 0}, "lowest_empty_orbital": {"eV": 5.29, "percent_on_the_guest": 41}}, "0": {"nearest_atoms_Å": {"F": [2.01, 2.01, 2.01, 2.02, 2.02, 2.03]}, "guest_off_its_site_Å": 0.01, "largest_move_of_a_host_atom_Å": 0.29, "the_cell's_moment_μB": 0, "highest_filled_orbital": {"eV": 2.33, "percent_on_the_guest": 30}, "lowest_empty_orbital": {"eV": 8.52, "percent_on_the_guest": 62}}, "-1": {"nearest_atoms_Å": {"F": [2.05, 2.05, 2.06, 2.06, 2.4, 2.41]}, "guest_off_its_site_Å": 0.02, "largest_move_of_a_host_atom_Å": 0.76, "the_cell's_moment_μB": 1, "moment_on_the_guest_μB": 0.48, "highest_filled_orbital": {"eV": 6.55, "percent_on_the_guest": 66}, "lowest_empty_orbital": {"eV": 8.42, "percent_on_the_guest": 70}}, "-2": {"nearest_atoms_Å": {"F": [1.85, 2.13, 2.22, 2.25, 2.53], "Al": [2.53]}, "guest_off_its_site_Å": 0.95, "largest_move_of_a_host_atom_Å": 1.63, "the_cell's_moment_μB": 0, "highest_filled_orbital": {"eV": 6.05, "percent_on_the_guest": 56}, "lowest_empty_orbital": {"eV": 8.17, "percent_on_the_guest": 66}}, "-3": {"nearest_atoms_Å": {"F": [1.89, 2.42, 2.56, 2.57, 2.73], "Al": [2.38]}, "guest_off_its_site_Å": 1.27, "largest_move_of_a_host_atom_Å": 1.86, "the_cell's_moment_μB": 1, "moment_on_the_guest_μB": 0.42, "highest_filled_orbital": {"eV": 6.83, "percent_on_the_guest": 71}, "lowest_empty_orbital": {"eV": 8.74, "percent_on_the_guest": 71}}}}, "HSE06": {"moments_and_shares": "Hirshfeld's and Voronoi's, in our DFT code", "nearest_atoms_of_the_replaced_atom_Å": {"F": [1.8, 1.8, 1.8, 1.8, 1.8, 1.8]}, "by_charge": {"+2": {"nearest_atoms_Å": {"F": [1.73, 1.73, 1.73, 1.73, 1.73, 1.73]}, "guest_off_its_site_Å": 0.0, "largest_move_of_a_host_atom_Å": 0.18, "the_cell's_moment_μB": 0, "highest_filled_orbital": {"eV": 0.1, "percent_on_the_guest": 0}, "lowest_empty_orbital": {"eV": 7.29, "percent_on_the_guest": 33}}, "0": {"nearest_atoms_Å": {"F": [1.99, 1.99, 1.99, 2.0, 2.0, 2.0]}, "guest_off_its_site_Å": 0.01, "largest_move_of_a_host_atom_Å": 0.27, "the_cell's_moment_μB": 0, "highest_filled_orbital": {"eV": 2.99, "percent_on_the_guest": 31}, "lowest_empty_orbital": {"eV": 10.34, "percent_on_the_guest": 44}}, "-1": {"nearest_atoms_Å": {"F": [2.04, 2.04, 2.04, 2.04, 2.38, 2.39]}, "guest_off_its_site_Å": 0.01, "largest_move_of_a_host_atom_Å": 0.74, "the_cell's_moment_μB": 1, "moment_on_the_guest_μB": 0.69, "highest_filled_orbital": {"eV": 7.22, "percent_on_the_guest": 59}, "lowest_empty_orbital": {"eV": 10.02, "percent_on_the_guest": 56}}, "-2": {"nearest_atoms_Å": {"F": [1.83, 2.12, 2.23, 2.28, 2.55], "Al": [2.51]}, "guest_off_its_site_Å": 0.98, "largest_move_of_a_host_atom_Å": 1.63, "the_cell's_moment_μB": 0, "highest_filled_orbital": {"eV": 6.6, "percent_on_the_guest": 50}, "lowest_empty_orbital": {"eV": 9.72, "percent_on_the_guest": 54}}, "-3": {"nearest_atoms_Å": {"F": [1.87, 2.43, 2.56, 2.59, 2.72], "Al": [2.37]}, "guest_off_its_site_Å": 1.29, "largest_move_of_a_host_atom_Å": 1.87, "the_cell's_moment_μB": 1, "moment_on_the_guest_μB": 0.7, "highest_filled_orbital": {"eV": 7.46, "percent_on_the_guest": 64}, "lowest_empty_orbital": {"eV": 10.21, "percent_on_the_guest": 57}}}}, "DD-RSH-CAM": {"moments_and_shares": "Hirshfeld's and Voronoi's, in our DFT code", "nearest_atoms_of_the_replaced_atom_Å": {"F": [1.77, 1.77, 1.77, 1.77, 1.77, 1.77]}, "by_charge": {"+2": {"nearest_atoms_Å": {"F": [1.69, 1.69, 1.69, 1.69, 1.69, 1.69]}, "guest_off_its_site_Å": 0.0, "largest_move_of_a_host_atom_Å": 0.18, "the_cell's_moment_μB": 0, "highest_filled_orbital": {"eV": 0.03, "percent_on_the_guest": 0}, "lowest_empty_orbital": {"eV": 13.37, "percent_on_the_guest": 33}}, "0": {"nearest_atoms_Å": {"F": [1.97, 1.97, 1.98, 1.98, 1.99, 1.99]}, "guest_off_its_site_Å": 0.0, "largest_move_of_a_host_atom_Å": 0.3, "the_cell's_moment_μB": 0, "highest_filled_orbital": {"eV": 4.29, "percent_on_the_guest": 36}, "lowest_empty_orbital": {"eV": 15.24, "percent_on_the_guest": 46}}, "-1": {"nearest_atoms_Å": {"F": [2.01, 2.01, 2.02, 2.02, 2.39, 2.4]}, "guest_off_its_site_Å": 0.02, "largest_move_of_a_host_atom_Å": 0.83, "the_cell's_moment_μB": 1, "moment_on_the_guest_μB": 0.71, "highest_filled_orbital": {"eV": 8.54, "percent_on_the_guest": 62}, "lowest_empty_orbital": {"eV": 14.92, "percent_on_the_guest": 56}}, "-2": {"nearest_atoms_Å": {"F": [1.79, 1.98, 2.28, 2.39, 2.54], "Al": [2.52]}, "guest_off_its_site_Å": 1.05, "largest_move_of_a_host_atom_Å": 1.84, "the_cell's_moment_μB": 0, "highest_filled_orbital": {"eV": 8.42, "percent_on_the_guest": 54}, "lowest_empty_orbital": {"eV": 14.96, "percent_on_the_guest": 52}}, "-3": {"nearest_atoms_Å": {"F": [1.83, 2.47, 2.58, 2.69, 2.74], "Al": [2.36]}, "guest_off_its_site_Å": 1.37, "largest_move_of_a_host_atom_Å": 2.02, "the_cell's_moment_μB": 1, "moment_on_the_guest_μB": 0.72, "highest_filled_orbital": {"eV": 9.09, "percent_on_the_guest": 67}, "lowest_empty_orbital": {"eV": 15.17, "percent_on_the_guest": 57}}, "-4": {"nearest_atoms_Å": {"F": [1.86, 2.69, 2.74, 2.84], "Al": [2.39, 2.43]}, "guest_off_its_site_Å": 1.45, "largest_move_of_a_host_atom_Å": 2.25, "the_cell's_moment_μB": 0, "highest_filled_orbital": {"eV": 9.2, "percent_on_the_guest": 61}, "lowest_empty_orbital": {"eV": 16.32, "percent_on_the_guest": 26}}}}}, "structure": {"host": {"relaxed_in": "r²SCAN", "relaxed_by": "our DFT code", "cell": {"a": 4.884, "c": 12.484}, "sites": [["Al", "6b", 0, 0, 0], ["F", "18e", 0.4135, 0, 0.25]], "starting_structure": "a measured one from the Crystallography Open Database"}, "defect_in_r²SCAN": {"supercell_vectors_Å": [[-4.884, -8.459, 0.0], [-9.768, 0.0, 0.0], [-4.884, -2.82, -8.323]], "the_16_nearest_atoms_from_the_guest_by_charge_Å": {"+2": [["F", -0.85, 1.13, -0.99], ["F", -0.56, -1.3, -1.0], ["F", 0.55, 1.3, 1.0], ["F", 1.41, 0.17, -0.99], ["F", 0.85, -1.13, 1.0], ["F", -1.41, -0.17, 1.0], ["F", 2.01, 2.75, -0.99], ["F", 1.38, -3.12, -0.99], ["F", -1.38, 3.12, 1.0], ["F", 3.39, -0.36, 1.0], ["F", -3.39, 0.36, -1.0], ["F", -2.02, -2.75, 1.0], ["Al", 2.5, 1.49, -2.15], ["Al", 0.03, -2.92, -2.15], ["Al", -2.55, 1.43, -2.15], ["Al", 2.54, -1.43, 2.15]], "0": [["F", -0.63, -1.52, -1.15], ["F", 1.63, 0.21, -1.15], ["F", -1.0, 1.31, -1.15], ["F", 1.0, -1.33, 1.13], ["F", -1.66, -0.21, 1.13], ["F", 0.66, 1.54, 1.14], ["F", -1.39, 3.12, 1.0], ["Al", 2.48, -1.45, 2.11], ["Al", 2.49, 1.43, -2.12], ["Al", 0.01, 2.88, 2.12], ["F", -2.01, -2.78, 1.0], ["Al", -0.01, -2.87, -2.12], ["F", 2.01, 2.78, -1.01], ["F", 3.41, -0.36, 1.0], ["Al", -2.5, -1.43, 2.11], ["Al", -2.49, 1.44, -2.13]], "-1": [["F", -1.73, -0.26, 1.07], ["F", -0.99, 1.38, -1.16], ["F", 1.0, -1.39, 1.13], ["F", 1.73, 0.25, -1.1], ["F", -1.02, -1.79, -1.25], ["F", 1.06, 1.79, 1.21], ["Al", 2.47, -1.44, 2.09], ["Al", -2.46, 1.42, -2.12], ["F", -1.34, 3.14, 0.97], ["Al", -2.49, -1.45, 2.08], ["Al", 2.49, 1.43, -2.11], ["Al", 0.1, 2.89, 2.09], ["F", -1.97, -2.81, 1.01], ["F", 1.36, -3.15, -1.01], ["F", -3.41, 0.34, -1.02], ["F", 3.42, -0.36, 0.99]], "-2": [["F", 1.72, 0.55, 0.4], ["F", 0.63, -1.84, 0.86], ["F", -1.89, -0.97, 0.66], ["F", -1.34, 0.85, -1.59], ["Al", -0.36, 1.96, 1.56], ["F", 1.57, -0.78, -1.82], ["F", -0.96, -2.25, -1.58], ["F", 1.73, 2.04, -1.6], ["F", -1.35, 0.91, 2.66], ["F", -1.85, 2.46, 0.59], ["F", 0.68, 3.07, 0.5], ["F", 1.77, -0.76, 2.71], ["F", 1.09, 1.73, 2.7], ["Al", 2.14, -2.16, 1.64], ["Al", 2.2, 0.58, -2.61], ["F", 3.24, -1.24, 0.56]], "-3": [["F", 1.75, 0.7, 0.16], ["Al", -0.55, 1.97, 1.21], ["F", -2.22, -0.91, 0.32], ["F", 1.25, -0.76, -2.1], ["F", -1.54, 0.53, -1.99], ["F", 0.44, -2.67, 0.37], ["F", 1.53, -0.88, 2.3], ["F", -1.59, 0.94, 2.34], ["F", 0.88, 1.75, 2.41], ["F", -2.04, 2.34, 0.22], ["F", 1.51, 2.05, -1.92], ["F", 0.49, 3.18, 0.21], ["F", -1.18, -2.29, -1.95], ["F", 2.93, -1.35, 0.17], ["Al", 1.86, -2.36, 1.23], ["Al", 1.92, 0.56, -2.9]]}}}, "notes": {"on all the methods": ["Charges from +2 to −4 were calculated, in a supercell of 64 atoms whose images lie 9.8 Å apart. There, at one mean-value k-point, away from Γ, VASP relaxed 108 defect structures with PBEsol, and then, with r²SCAN, the best at each charge that the defect held. A relaxation stops, often at its first step in the second functional, once it is predicted to gain under 4 meV more in the first or 8 meV in the second (16 after its first step), and that gain is counted. One that runs out of steps may have up to 50 meV left. The size correction (after Kumagai and Oba) uses a static permittivity of 4.7 to 5.0 by axis. Of the structures in PBEsol, 68 began from random distortions, at charges of +2, +1, 0, −1, −2, −3 and −4, and one of these came to no usable end. Where PBEsol left other forms near the best there, the lowest few were relaxed in r²SCAN too. Last, eleven in PBEsol began from the best structure of a nearby charge. That stage found no clearly lower state that is counted.", "Only the nearest neighbours are listed, so longer bonds may be left out.", "Every value leaves out spin–orbit coupling, which in r²SCAN hardly changes the host's gap.", "The host was relaxed with its symmetry kept. On a coarser k-mesh that both codes took, VASP's gap with the supercell's PAW files differs from our DFT code's in HSE06 by −0.041 eV (−0.4%), and in DD-RSH-CAM by −0.172 eV (−1.1%). The conduction-band bottom is set by our DFT code's gap, so depths below it from VASP's cells would change by as much against VASP's own.", "DD-RSH-CAM's share of exact exchange comes from the electronic permittivity in r²SCAN, and wasn't made self-consistent. Fitted to the screening in the random-phase approximation on r²SCAN's bands, its inverse range is 1.55 Å⁻¹.", "The search can still miss a lower structure. In 91 settled defects of a random sample, twelve further random starting structures at each charge that they held lowered the least energy at some Fermi level by over 0.1 eV in 11, in r²SCAN's first supercell. The median of those falls was 0.4 eV (17% of the gap), and the largest 1.9 eV. Counting unstable charges too, 27 of 424 states fell by over 0.1 eV. This record's values include no such further random structures.", "To scale any error here, 0.1 eV is 0.95% of this crystal's gap in HSE06. The tests and other runs of ours that the methods' notes cite mostly used earlier builds of the programs."], "on r²SCAN": ["Aligned by the mean electrostatic potential, HSE06's valence-band top lies 1.18 eV below r²SCAN's, and its conduction-band bottom 0.26 eV above r²SCAN's, whose gap is 9.08 eV with the supercell's settings. Unless it is said below, a deep level stays put while those edges move, so its depth changes by that edge's shift.", "With r²SCAN, VASP also relaxed the states that are stable or nearly so in a larger supercell, of 152 atoms whose images lie 12.5 Å apart, and corrected them likewise. That changed their energies by +0.09 eV at +2, +0.04 eV at +1, −0.03 eV at 0, −0.29 eV at −1, −0.33 eV at −2, −0.68 eV at −3 and −0.40 eV at −4. The results include those changes, while the structures and the relaxation that follows a capture are the first cell's. Any other charge takes the change of the nearest one that was repeated. Counting from the valence-band top, the first cell alone gave (+2/0) at 3.73 eV; (0/−2) at 9.00 eV; (−2/−3) at 10.32 eV. A still larger cell might move (0/−1) and (−2/−3) by up to as much again, either way.", "The level (+2/0) takes more than one electron at once, but there the charge +1 lies 0.10 eV higher, so near that a negative U isn't shown.", "At a charge of +2, it has 6 F at 1.73 Å, where Al had 6 F at 1.80 Å. At a charge of 0, it has 6 F at 2.02 Å, where Al had 6 F at 1.80 Å. At a charge of −1, with one unpaired electron and 73% of the atoms' spin on one As, it has 6 F at 2.05 to 2.41 Å, where Al had 6 F at 1.80 Å, and 2 F atoms have moved 0.7 to 0.8 Å away from the defect's site. At a charge of −2, it has 4 F at 1.85 to 2.25 Å, where Al had 6 F at 1.80 Å (of which 2 F are now 2.53 to 2.92 Å away), and lies 1.0 Å off the site, and one F atom has moved 1.6 Å off its site. At a charge of −3, with one unpaired electron and 76% of the atoms' spin on one As, it has 1 F at 1.89 Å, where Al had 6 F at 1.80 Å (of which 5 F are now 2.42 to 3.23 Å away), and lies 1.3 Å off the site, and one F atom has moved 1.9 Å off its site.", "At a charge of −4 it or the atoms near it can rearrange, but the best such structure that was found misses being stable by 0.41 eV where it comes nearest: it has 1 F at 1.92 Å, where Al had 6 F at 1.80 Å (of which 5 F are now 2.60 to 3.30 Å away), and lies 1.4 Å off the site, and one F atom has moved 2.1 Å away from the defect's site.", "Of that relaxation, 0.58 eV is the correction for the cell's size, mostly for the ions' polarisation beyond it. The motion and its forces are only those within the cell. By the forces that set off that motion, the phonons' mean energy is 85 meV, and so the Huang–Rhys factor is 36. The two states' parabolas cross 1.1 eV up, which is the classical barrier to capture without light. Any error in HSE06's gap passes into these energies. That isn't among the levels above, since the state at a charge of +1 misses being stable by 0.10 eV where it comes nearest. In that state, with one unpaired electron and 36% of the atoms' spin on one As, it has 6 F at 1.88 Å, where Al had 6 F at 1.80 Å. Stiff modes rule the phonons' mean energy, so the Huang–Rhys factor is a lower bound. In our tests of an earlier version of this method in GaN, emission peaks were 0.15 to 0.9 eV too low, or 4 to 26% of its gap.", "F₂ is taken as no richer than at 1000 K and 1 bar, and all else is at 0 K. With the Fermi level less than 2.66 eV above the valence-band top, or less than 0.65 eV below the conduction-band bottom, its energy is below zero, so it would form until it had pushed the Fermi level back.", "The size correction reaches 6.4 eV in the first supercell, so the energy at a charge of +2, −2, −3 and −4 is less sure. The charge −1 is stable by only 0.10 eV, which is within this method's error, so it may not be stable at all. HSE06 often makes so wide a gap too narrow, by a few tenths of an eV or, in the widest, by over 2 eV, so levels may lie further from one edge or both than is given, and one just inside the true gap may be missed. The edges' error also passes into the formation energies of charged states, and of those with a shallow or localised carrier.", "The chemical potentials rest on energies at 0 K in r²SCAN, by our DFT code, of the elements, the host and any competing phases, each relaxed within its symmetry and searched for lower magnetic states in small cells. Those phases were picked from lists of known and predicted crystals by earlier calculations and learned potentials' estimates, so one may have been missed. Unmeasured cells that seem to be only the host with a little of the guest weren't counted.", "The formation energy depends only on the difference between the two chemical potentials, and other pairs may give the same.", "The potentials depend on a compound that is made of molecules, and is counted as a solid at 0 K. If it's a gas in a real growth, the defect's cost could differ by an eV or more."], "on HSE06": ["Our DFT code then relaxed the perfect cell and nine of the defect's structures in HSE06, on the same lattice. The perfect cell's atoms moved by up to 0.01 Å, which gained 0.02 eV, and the defect's structures were given the same moves beforehand. The valence-band top and the gap of 10.54 eV are HSE06's by our DFT code for the crystal's own cell, whose atoms were relaxed likewise, but on a k-mesh and with its symmetry kept. That widened the gap by 0.03 eV.", "At each structure's end our DFT code searched for a lower electronic state, with the net spin free. The atoms were held in that search, so it can miss a state that is lower only once they have moved. For the states that count it found none more than 0.03 eV lower.", "At a charge of −2 the defect was also relaxed from the structure and spin that it has in DD-RSH-CAM, which gave no clearly lower state that it holds tightly. At a charge of −3 the defect was also relaxed from the structure and spin that it has in DD-RSH-CAM, which gave no clearly lower state that it holds tightly.", "With r²SCAN, VASP also relaxed the states that are stable or nearly so in a larger supercell, of 152 atoms whose images lie 12.5 Å apart, and corrected them likewise. That changed their energies by +0.09 eV at +2, +0.04 eV at +1, −0.03 eV at 0, −0.29 eV at −1, −0.33 eV at −2, −0.68 eV at −3 and −0.40 eV at −4. HSE06 wasn't run in that cell, and its energies at those charges are given the same changes. A still larger cell might move a level by up to as much again, either way. Any other charge takes the change of the nearest one that was repeated.", "As the Fermi level rises through the gap, the defect's charge goes from +2 to 0, then −1, then −2, then −3. (+2/0) lies 3.84 eV above the valence-band top and 6.70 eV below the conduction-band bottom. It takes more than one electron at once (negative U), and there the charge +1 lies 0.29 eV higher. (0/−1) lies 8.70 eV above the valence-band top and 1.84 eV below the conduction-band bottom. (−1/−2) lies 8.93 eV above the valence-band top and 1.61 eV below the conduction-band bottom. (−2/−3) lies 9.94 eV above the valence-band top and 0.61 eV below the conduction-band bottom.", "Counting from the valence-band top, the study from r²SCAN's energies, in HSE06's gap of 10.52 eV on r²SCAN's structure, has (+2/0) at 3.67 eV; (0/−1) at 8.75 eV; (−1/−2) at 8.96 eV; (−2/−3) at 9.98 eV.", "At a charge of +2, it has 6 F at 1.73 Å, where Al had 6 F at 1.80 Å. At a charge of 0, it has 6 F at 1.99 Å, where Al had 6 F at 1.80 Å. At a charge of −1, with one unpaired electron and 69% of the atoms' spin on one As, it has 6 F at 2.04 to 2.39 Å, where Al had 6 F at 1.80 Å, and 2 F atoms have moved 0.7 Å away from the defect's site. At a charge of −2, it has 3 F at 1.83 to 2.23 Å, where Al had 6 F at 1.80 Å (of which 3 F are now 2.28 to 2.94 Å away), and lies 1.0 Å off the site, and one F atom has moved 1.6 Å off its site. At a charge of −3, with one unpaired electron and 70% of the atoms' spin on one As, it has 1 F at 1.87 Å, where Al had 6 F at 1.80 Å (of which 5 F are now 2.43 to 3.24 Å away), and lies 1.3 Å off the site, and one F atom has moved 1.9 Å off its site.", "At a charge of −4 it can rearrange, but the best such structure that was found misses being stable by 0.29 eV where it comes nearest: it has 1 F at 1.90 Å, where Al had 6 F at 1.80 Å (of which 5 F are now 2.62 to 3.32 Å away), and lies 1.4 Å off the site, and one F atom has moved 2.1 Å away from the defect's site.", "The defect's own relaxation in HSE06 gained 0.01 eV at +2, 0.01 eV at +1, 0.01 eV at 0, 0.02 eV at −1, 0.01 eV at −2, 0.02 eV at −3 and 0.04 eV at −4.", "The following capture's numbers are only for information, and aren't settled, since one of its two states isn't counted as stable. At a charge of +2 the defect can capture an electron from the conduction-band bottom, which frees 6.41 eV. The atoms then move, by 1.9 amu^½ Å in mass-weighted distance, and give 2.96 eV to phonons, so the emission peaks at 3.44 eV. Of that relaxation, 0.57 eV is the correction for the cell's size, mostly for the ions' polarisation beyond it. The motion and its forces are only those within the cell. By the forces that set off that motion, the phonons' mean energy is 84 meV, and so the Huang–Rhys factor is 35. That makes the band 1.18 eV wide at half its height in the cold, and 1.22 eV at 300 K. The two states' parabolas cross 1.0 eV up, which is the classical barrier to capture without light. Any error in HSE06's gap passes into these energies. This capture is at the level (+2/+1), 4.14 eV above the valence-band top and 6.41 eV below the conduction-band bottom. That isn't among the levels above, since the state at a charge of +1 misses being stable by 0.29 eV where it comes nearest. In that state, with one unpaired electron and 33% of the atoms' spin on one As, it has 6 F at 1.87 Å, where Al had 6 F at 1.80 Å.", "The charge −1 is stable by only 0.12 eV, which is within this method's error, so it may not be stable at all. HSE06 often makes so wide a gap too narrow, by a few tenths of an eV or, in the widest, by over 2 eV, so levels may lie further from one edge or both than is given, and one just inside the true gap may be missed."], "on DD-RSH-CAM": ["Our DFT code then relaxed the perfect cell and nine of the defect's structures in DD-RSH-CAM, on the same lattice. The perfect cell's atoms moved by up to 0.14 Å, which gained 0.98 eV, and the defect's structures were given the same moves beforehand. The valence-band top and the gap of 15.53 eV are DD-RSH-CAM's by our DFT code for the crystal's own cell, whose atoms were relaxed likewise, but on a k-mesh and with its symmetry kept. That widened the gap by 0.12 eV. DD-RSH-CAM's share of exact exchange falls from 100% at short range to 51% at long range, which is the inverse of the crystal's electronic permittivity, and is half way between at 0.3 Å.", "At each structure's end our DFT code searched for a lower electronic state, with the net spin free. The atoms were held in that search, so it can miss a state that is lower only once they have moved. For the states that count it found none more than 0.03 eV lower.", "At a charge of −2 the defect was also relaxed from the structure and spin that it has in HSE06, which gave no clearly lower state that it holds tightly. At a charge of −3 the defect was also relaxed from the structure and spin that it has in HSE06, which gave no clearly lower state that it holds tightly.", "With r²SCAN, VASP also relaxed the states that are stable or nearly so in a larger supercell, of 152 atoms whose images lie 12.5 Å apart, and corrected them likewise. That changed their energies by +0.09 eV at +2, +0.04 eV at +1, −0.03 eV at 0, −0.29 eV at −1, −0.33 eV at −2, −0.68 eV at −3 and −0.40 eV at −4. DD-RSH-CAM wasn't run in that cell, and its energies at those charges are given the same changes. A still larger cell might move a level by up to as much again, either way. Any other charge takes the change of the nearest one that was repeated.", "As the Fermi level rises through the gap, the defect's charge goes from +2 to 0, then −1, then −2, then −3, then −4. (+2/0) lies 7.57 eV above the valence-band top and 7.96 eV below the conduction-band bottom. It takes more than one electron at once (negative U), and there the charge +1 lies 0.56 eV higher. (0/−1) lies 11.92 eV above the valence-band top and 3.61 eV below the conduction-band bottom. (−1/−2) lies 12.19 eV above the valence-band top and 3.34 eV below the conduction-band bottom. (−2/−3) lies 13.42 eV above the valence-band top and 2.10 eV below the conduction-band bottom. (−3/−4) lies 14.42 eV above the valence-band top and 1.11 eV below the conduction-band bottom.", "Counting from the valence-band top, the study from r²SCAN's energies, in HSE06's gap of 10.5 eV, has (+2/0) at 3.67 eV; (0/−1) at 8.75 eV; (−1/−2) at 8.96 eV; (−2/−3) at 9.98 eV. That puts (+2/0) 6.85 eV, (0/−1) 1.76 eV, (−1/−2) 1.56 eV and (−2/−3) 0.54 eV below HSE06's conduction-band bottom.", "At a charge of +2, it has 6 F at 1.69 Å, where Al had 6 F at 1.77 Å. At a charge of 0, it has 6 F at 1.98 Å, where Al had 6 F at 1.77 Å. At a charge of −1, with one unpaired electron and 71% of the atoms' spin on one As, it has 6 F at 2.01 to 2.40 Å, where Al had 6 F at 1.77 Å, and 2 F atoms have moved 0.8 Å away from the defect's site. At a charge of −2, it has 2 F at 1.79 to 1.98 Å, where Al had 6 F at 1.77 Å (of which 4 F are now 2.28 to 2.98 Å away), and lies 1.0 Å off the site, and one F atom has moved 1.8 Å off its site. At a charge of −3, with one unpaired electron and 73% of the atoms' spin on one As, it has 1 F at 1.83 Å, where Al had 6 F at 1.77 Å (of which 5 F are now 2.47 to 3.31 Å away), and lies 1.4 Å off the site, and one F atom has moved 2.0 Å off its site.", "The defect's own relaxation in DD-RSH-CAM gained 0.05 eV at +2, 0.03 eV at +1, 0.06 eV at 0, 0.23 eV at −1, 0.34 eV at −2, 0.36 eV at −3 and 0.57 eV at −4.", "At a charge of −1 the defect can capture a hole from the valence-band top, which frees 11.92 eV. The atoms then move, by 4.0 amu^½ Å in mass-weighted distance, and give 2.78 eV to phonons, so the emission peaks at 9.14 eV. Of that relaxation, 0.71 eV is the correction for the cell's size, mostly for the ions' polarisation beyond it. The motion and its forces are only those within the cell. By the forces that set off that motion, the phonons' mean energy is 55 meV, and so the Huang–Rhys factor is 51. That makes the band 0.92 eV wide at half its height in the cold, and 1.04 eV at 300 K. The two states' parabolas cross 7.5 eV up, which is the classical barrier to capture without light. Any error in DD-RSH-CAM's gap passes into these energies. Stiff modes rule the phonons' mean energy, so the Huang–Rhys factor is a lower bound. This hybrid's light, as it's calculated here, wasn't checked against measurement.", "In our tests on seven alkali halides, DD-RSH-CAM's gap was within 0.45 eV of the measured one in five, and 0.8 and 1.3 eV too wide in the two fluorides. So this gap may be too wide, and levels may lie nearer one edge or both than is given."]}, "run_times": ["HSE06 single point, with a search for lower states, in our DFT code, 2 runs (64 atoms): 109 to 220 s each on 8 vCPUs (AMD EPYC).", "HSE06 relaxation, with a search for lower states, in our DFT code, 10 runs (64 atoms): 71 to 542 s each on 8 vCPUs (AMD EPYC, Intel Xeon).", "HSE06 band edges of the host in our DFT code (8 atoms): 6 s on 16 vCPUs (AMD EPYC).", "HSE06 relaxation of the host's own cell in our DFT code (8 atoms): 19 s on 8 vCPUs (AMD EPYC).", "HSE06 band edges of the host in our DFT code (8 atoms): 10 s on 8 vCPUs (AMD EPYC).", "DD-RSH-CAM single point, with a search for lower states, in our DFT code, 2 runs (64 atoms): 132 to 190 s each on 8 vCPUs (AMD EPYC, Intel Xeon).", "DD-RSH-CAM relaxation, with a search for lower states, in our DFT code, 11 runs (64 atoms): 182 to 1,231 s each on 8 vCPUs (AMD EPYC, Intel Xeon).", "DD-RSH-CAM band edges of the host in our DFT code (8 atoms): 11 s on 16 vCPUs (AMD EPYC).", "DD-RSH-CAM relaxation of the host's own cell in our DFT code (8 atoms): 32 s on 8 vCPUs (AMD EPYC).", "DD-RSH-CAM band edges of the host in our DFT code (8 atoms): 18 s on 8 vCPUs (AMD EPYC).", "HSE06 single point of a reference in our DFT code, 2 runs (1 to 2 atoms): 11 to 57 s each on 8 vCPUs (AMD EPYC).", "r²SCAN single point, with a search for lower states, in our DFT code, 6 runs (64 atoms): 21 to 75 s each on 8 vCPUs (AMD EPYC, Intel Xeon).", "r²SCAN single point of a reference in our DFT code, 2 runs (1 to 2 atoms): 3 to 6 s each on 8 vCPUs (AMD EPYC).", "G₀W₀ of the host in our DFT code (8 atoms): 5 s on 16 vCPUs (AMD EPYC).", "G₀W₀ of a doped supercell in our DFT code, 3 runs (64 atoms): 21 to 60 s each on 16 vCPUs (AMD EPYC)."]}